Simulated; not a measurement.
{"material": "amorphous Si₀.₈P₀.₂O₂.₁ on monolayer MoSe₂", "family": "amorphous insulators on monolayer channels", "design": {"channel": "MoSe2", "host": "Si", "guest": "P", "share": 0.2, "nitrogen": 0}, "what": "one periodic stack of amorphous Si₀.₈P₀.₂O₂.₁ and monolayer MoSe₂, with two interfaces", "formula": "Mo12H8O88P8Se24Si32", "method": "A stack is periodic, with one perfect trigonal prismatic sheet of 12 formula units between the two faces of a film of the insulator. The film was melted and quenched alone by the learned potential PET-MAD, with every mass set to 25 u, and four hydrogens on each face, which extra anions balance (two H₂O in an oxide). Restraints kept it within 21 Å, the anions apart, and each hydrogen on an anion near its face. That potential, with D3's dispersion, laid the sheet on the film and set the stack's height. Then r²SCAN+rVV10 relaxed its atoms for up to about eight steps at Γ, and r²SCAN at one other k-point lined up the sheet and the film's middle by the potentials at their atoms. The insulator's edges are medians over 6 cells of the glass alone, which PET-MAD quenched and r²SCAN relaxed. They are from PBE0 with 1/ε∞ of exact exchange, in one snapshot of PET-MAD's zero-point and 300 K vibrations. The sheet is cut from the 2H crystal, as r²SCAN+rVV10 relaxes that. Its edges are the free sheet's in HSE06, each moved as spin–orbit coupling moves r²SCAN's. The code is our DFT code, but for the crystal, the spin–orbit shifts and the glass's ε∞, which are VASP's.", "check_against_measurements": {"summary": "This method failed its check, against 20 barriers for holes by photoemission on MoS₂ and WS₂ of one or more layers. A change of insulator was 1.31 eV off (root mean square), where 0.5 was allowed and predicting no change gives 1.28. The values were 1.0 eV off, and the worst, one each of TiO₂ and ZnO, 2.5 eV. Three changes of channel on silica were 0.95 eV off, against 0.57. Six conduction edges by internal photoemission were from 0.4 eV too low to 1.4 eV too high. These figures are from before hydrogen was tethered to the anions in the melt. The channel's gap, which the barrier for electrons subtracts, is unchecked, as are the density, the permittivity and the bonds.", "properties": {}}, "caveats": ["The barriers rest on the dipoles of the film's faces, which the potential and the assumed amount of hydrogen set, and the standard errors leave that out. The potential feels no long-range field, and nothing keeps a film unpolarised. So a stack's barriers are for the film's middle, between faces whose own can differ by 2 eV. An insulator that is grown on a sheet may meet it quite differently, and its screening of the sheet's gap isn't included.", "A stack has a gap if r²SCAN gives it over 0.3 eV at its one k-point. The others are averaged in, and the mean is unsound if they are the majority.", "By our own rule, a cell is partly crystallised if its cations' strongest Bragg peak is over half a perfect crystal's. Glassy ones have 0.15 to 0.4 of it, and some lie between.", "The hybrid's gaps of these glasses can miss those of real films by about 2 eV either way. Silica's is 9.9 eV against a measured 8.9 (Afanas'ev and Stesmans, 2000).", "The quick quench leaves defects in some films, such as molecules of water, or silicon with under four anions."], "this_stack": {"electron_barrier_ev": 1.536, "hole_barrier_ev": 5.894, "r2scan_gap_at_one_k_point_ev": 1.998}, "mean_of_all_stacks": {"electron_barrier_ev": 2.487, "hole_barrier_ev": 4.941, "percent_with_a_gap": 81.25}, "partly_crystallised": false, "strongest_bragg_peak_of_the_cations": 0.225, "closest_pair_across_without_hydrogen": {"atoms": "Se–O", "angstrom": 2.95}, "hydrogens_on_no_anion": 0, "oxygens_with_two_or_more_hydrogens": 1, "silicons_with_under_four_anions": 0, "quench_ps": 14.1, "structure_from_learned_potential": {"lattice_angstrom": [[11.46, 0.0, 0.0], [-5.73, 9.924, 0.0], [0.0, 0.0, 26.89]], "sites_fractional": [["Mo", 0.1724, 0.676, 0.064], ["Se", 0.8398, 0.3451, 0.0024], ["Se", 0.8388, 0.3428, 0.1255], ["Mo", 0.3392, 0.0104, 0.0635], ["Se", 0.006, 0.6787, 0.0038], ["Se", 0.0067, 0.6767, 0.1264], ["Mo", 0.1727, 0.1765, 0.0645], ["Se", 0.8404, 0.8435, 0.003], ["Se", 0.838, 0.8432, 0.126], ["Mo", 0.3389, 0.509, 0.0637], ["Se", 0.0062, 0.1763, 0.0026], ["Se", 0.0052, 0.1768, 0.1256], ["Mo", 0.5054, 0.8421, 0.0626], ["Se", 0.1722, 0.5096, 0.0023], ["Se", 0.1725, 0.5093, 0.1254], ["Mo", 0.5056, 0.3436, 0.0644], ["Se", 0.1709, 0.009, 0.0031], ["Se", 0.1744, 0.0109, 0.1263], ["Mo", 0.6723, 0.6764, 0.0641], ["Se", 0.3388, 0.3419, 0.0025], ["Se", 0.3389, 0.3437, 0.1256], ["Mo", 0.8393, 0.0099, 0.0639], ["Se", 0.5063, 0.6748, 0.0017], ["Se", 0.5045, 0.6764, 0.125], ["Mo", 0.6726, 0.1775, 0.0634], ["Se", 0.3377, 0.8425, 0.0017], ["Se", 0.3404, 0.8435, 0.1236], ["Mo", 0.8394, 0.5103, 0.0646], ["Se", 0.5056, 0.178, 0.0024], ["Se", 0.506, 0.1765, 0.1253], ["Mo", 0.0062, 0.844, 0.0651], ["Se", 0.6728, 0.5098, 0.0029], ["Se", 0.6722, 0.5103, 0.1261], ["Mo", 0.0057, 0.3432, 0.064], ["Se", 0.6733, 0.0103, 0.0016], ["Se", 0.6704, 0.0093, 0.1244], ["O", 0.6661, 0.7592, 0.512], ["O", 0.1589, 0.9001, 0.7069], ["Si", 0.5434, 0.3873, 0.5232], ["O", 0.3241, 0.8473, 0.2308], ["O", 0.7532, 0.9327, 0.7459], ["O", 0.8942, 0.4955, 0.5159], ["O", 0.4401, 0.8845, 0.6694], ["Si", 0.2803, 0.2956, 0.7585], ["O", 0.3143, 0.6294, 0.2581], ["O", 0.2663, 0.2471, 0.4686], ["Si", 0.9171, 0.7244, 0.8822], ["O", 0.6402, 0.5738, 0.3732], ["O", 0.3184, 0.4456, 0.6532], ["O", 0.9383, 0.5962, 0.8961], ["O", 0.2342, 0.5951, 0.5753], ["O", 0.3229, 0.0137, 0.3547], ["O", 0.7789, 0.9668, 0.2383], ["Si", 0.6986, 0.221, 0.6309], ["O", 0.7509, 0.1762, 0.4938], ["O", 0.1382, 0.1549, 0.5511], ["O", 0.5566, 0.717, 0.4199], ["O", 0.6142, 0.2951, 0.5137], ["O", 0.4618, 0.6214, 0.3288], ["O", 0.654, 0.3406, 0.7737], ["O", 0.4531, 0.0151, 0.9034], ["P", 0.9081, 0.8702, 0.6264], ["Si", 0.4299, 0.7499, 0.6926], ["O", 0.8627, 0.6998, 0.8223], ["P", 0.6894, 0.0479, 0.3739], ["O", 0.7841, 0.3633, 0.279], ["Si", 0.4657, 0.5555, 0.6328], ["Si", 0.2782, 0.1337, 0.8373], ["O", 0.0174, 0.5798, 0.2774], ["O", 0.3189, 0.7917, 0.3216], ["O", 0.7764, 0.5212, 0.703], ["Si", 0.3501, 0.5271, 0.2883], ["O", 0.8848, 0.965, 0.6595], ["O", 0.6685, 0.9092, 0.584], ["Si", 0.2661, 0.2962, 0.2765], ["O", 0.8959, 0.7552, 0.386], ["O", 0.4267, 0.2478, 0.3992], ["Si", 0.925, 0.2779, 0.694], ["Si", 0.3958, 0.3432, 0.4333], ["O", 0.5901, 0.92, 0.4786], ["O", 0.6767, 0.4998, 0.5541], ["P", 0.0295, 0.797, 0.4161], ["P", 0.746, 0.8853, 0.5468], ["O", 0.0325, 0.86, 0.9027], ["Si", 0.2202, 0.466, 0.6916], ["O", 0.2269, 0.3968, 0.7432], ["O", 0.7751, 0.3466, 0.5933], ["O", 0.7807, 0.0527, 0.4196], ["O", 0.0908, 0.93, 0.4382], ["Si", 0.5373, 0.3585, 0.8006], ["O", 0.2314, 0.0755, 0.8911], ["Si", 0.8692, 0.5146, 0.3007], ["P", 0.2497, 0.2666, 0.5259], ["O", 0.3941, 0.4373, 0.2528], ["O", 0.9947, 0.9658, 0.7463], ["O", 0.2279, 0.1643, 0.7216], ["O", 0.5437, 0.2228, 0.3191], ["O", 0.1618, 0.1995, 0.2347], ["O", 0.8311, 0.7261, 0.6462], ["O", 0.5086, 0.7021, 0.6553], ["Si", 0.4335, 0.9619, 0.6191], ["Si", 0.1744, 0.8912, 0.6482], ["O", 0.3669, 0.8565, 0.5727], ["Si", 0.1536, 0.0102, 0.7436], ["Si", 0.68, 0.2243, 0.3054], ["O", 0.1424, 0.8576, 0.2868], ["O", 0.4445, 0.2242, 0.8332], ["O", 0.2418, 0.4007, 0.5251], ["O", 0.865, 0.8695, 0.5712], ["O", 0.6815, 0.6831, 0.7267], ["Si", 0.7334, 0.3696, 0.722], ["O", 0.6048, 0.4919, 0.8346], ["O", 0.4547, 0.5659, 0.5735], ["P", 0.3679, 0.7828, 0.2678], ["O", 0.5451, 0.9805, 0.3838], ["O", 0.6451, 0.737, 0.8166], ["O", 0.6528, 0.103, 0.2674], ["Si", 0.2285, 0.8634, 0.336], ["Si", 0.7503, 0.407, 0.5435], ["O", 0.8073, 0.6188, 0.2956], ["Si", 0.5112, 0.5933, 0.3814], ["O", 0.8157, 0.193, 0.6512], ["O", 0.9519, 0.169, 0.7228], ["P", 0.0292, 0.6006, 0.4905], ["O", 0.3108, 0.2113, 0.3111], ["O", 0.4447, 0.3759, 0.7583], ["O", 0.2201, 0.0101, 0.796], ["O", 0.3939, 0.306, 0.5494], ["O", 0.5808, 0.5211, 0.6492], ["Si", 0.7124, 0.608, 0.683], ["O", 0.7499, 0.1977, 0.3553], ["O", 0.1103, 0.7113, 0.5318], ["Si", 0.6433, 0.7785, 0.7597], ["Si", 0.329, 0.5565, 0.5422], ["O", 0.217, 0.389, 0.3084], ["O", 0.8251, 0.0023, 0.5068], ["O", 0.5234, 0.8408, 0.2693], ["P", 0.7344, 0.0498, 0.4764], ["O", 0.5744, 0.0915, 0.6057], ["O", 0.0571, 0.9162, 0.6221], ["O", 0.3216, 0.0074, 0.631], ["O", 0.2754, 0.6267, 0.6977], ["O", 0.6416, 0.2656, 0.6785], ["O", 0.8415, 0.5057, 0.3623], ["O", 0.149, 0.7474, 0.6268], ["O", 0.0673, 0.3928, 0.6718], ["O", 0.7573, 0.6873, 0.8995], ["O", 0.7302, 0.979, 0.3316], ["O", 0.8644, 0.3511, 0.729], ["O", 0.9766, 0.6751, 0.4548], ["Si", 0.5472, 0.7596, 0.4757], ["O", 0.1223, 0.7715, 0.3793], ["Si", 0.6723, 0.9737, 0.2749], ["O", 0.5189, 0.4392, 0.4707], ["Si", 0.4013, 0.1734, 0.3464], ["O", 0.1065, 0.5465, 0.4674], ["Si", 0.7088, 0.6516, 0.8417], ["Si", 0.2155, 0.7261, 0.5759], ["O", 0.3997, 0.6638, 0.4975], ["O", 0.3831, 0.4539, 0.4005], ["O", 0.2298, 0.2371, 0.8143], ["O", 0.5008, 0.768, 0.7463], ["Si", 0.898, 0.0109, 0.7205], ["Si", 0.7901, 0.6163, 0.3566], ["H", 0.0589, 0.6775, 0.2747], ["H", 0.1116, 0.1045, 0.2417], ["H", 0.7681, 0.9751, 0.203], ["H", 0.1979, 0.8716, 0.257], ["H", 0.3698, 0.0179, 0.9046], ["H", 0.1353, 0.9727, 0.8949], ["H", 0.8779, 0.5149, 0.8786], ["H", 0.5049, 0.0823, 0.8788]]}, "structure_after_r2scan": {"lattice_angstrom": [[11.46, 0.0, 0.0], [-5.73, 9.924, 0.0], [0.0, 0.0, 26.89]], "sites_fractional": [["Mo", 0.1182, 0.6765, 0.0681], ["Se", 0.786, 0.3449, 0.0071], ["Se", 0.7859, 0.3437, 0.1305], ["Mo", 0.286, 0.0109, 0.0681], ["Se", 0.9512, 0.6788, 0.0077], ["Se", 0.9533, 0.677, 0.131], ["Mo", 0.1192, 0.1774, 0.0689], ["Se", 0.7868, 0.8445, 0.0074], ["Se", 0.7848, 0.8437, 0.1305], ["Mo", 0.2859, 0.511, 0.0683], ["Se", 0.9526, 0.177, 0.007], ["Se", 0.9524, 0.1778, 0.1306], ["Mo", 0.4521, 0.8439, 0.0677], ["Se", 0.1187, 0.5101, 0.0063], ["Se", 0.1196, 0.5109, 0.1303], ["Mo", 0.4531, 0.3439, 0.0688], ["Se", 0.1183, 0.0104, 0.0071], ["Se", 0.1213, 0.012, 0.1311], ["Mo", 0.6187, 0.6767, 0.0688], ["Se", 0.2861, 0.3433, 0.0068], ["Se", 0.2867, 0.3451, 0.1299], ["Mo", 0.7857, 0.0111, 0.0689], ["Se", 0.4532, 0.677, 0.0063], ["Se", 0.4519, 0.6779, 0.1301], ["Mo", 0.6191, 0.1771, 0.0687], ["Se", 0.2843, 0.8434, 0.0058], ["Se", 0.2845, 0.8427, 0.1286], ["Mo", 0.7855, 0.5111, 0.0692], ["Se", 0.4531, 0.1779, 0.0066], ["Se", 0.4524, 0.1766, 0.1305], ["Mo", 0.9532, 0.8449, 0.0697], ["Se", 0.6191, 0.5103, 0.007], ["Se", 0.6186, 0.5103, 0.1309], ["Mo", 0.9528, 0.344, 0.0687], ["Se", 0.6202, 0.0112, 0.0066], ["Se", 0.6176, 0.0095, 0.1304], ["O", 0.6817, 0.7602, 0.5091], ["O", 0.1702, 0.8885, 0.7064], ["Si", 0.5587, 0.3869, 0.5178], ["O", 0.3525, 0.8843, 0.2355], ["O", 0.7658, 0.9209, 0.7442], ["O", 0.9079, 0.4872, 0.5126], ["O", 0.4546, 0.8739, 0.6681], ["Si", 0.2973, 0.2846, 0.7564], ["O", 0.3264, 0.6539, 0.2587], ["O", 0.2847, 0.2517, 0.4622], ["Si", 0.9341, 0.7198, 0.8804], ["O", 0.6522, 0.588, 0.3719], ["O", 0.334, 0.4351, 0.6494], ["O", 0.98, 0.6111, 0.8956], ["O", 0.2462, 0.5855, 0.5735], ["O", 0.3254, 0.0312, 0.3529], ["O", 0.7954, 0.9586, 0.2458], ["Si", 0.7116, 0.2112, 0.6271], ["O", 0.7684, 0.1779, 0.5027], ["O", 0.1531, 0.1512, 0.5437], ["O", 0.57, 0.7322, 0.4177], ["O", 0.6271, 0.2935, 0.5063], ["O", 0.4748, 0.6354, 0.3266], ["O", 0.6704, 0.3299, 0.7699], ["O", 0.45, 0.9957, 0.9052], ["P", 0.9231, 0.861, 0.6245], ["Si", 0.4442, 0.7381, 0.6907], ["O", 0.8803, 0.6924, 0.82], ["P", 0.6988, 0.0627, 0.3765], ["O", 0.7964, 0.3776, 0.2799], ["Si", 0.4813, 0.5467, 0.6297], ["Si", 0.296, 0.1262, 0.8375], ["O", 0.0338, 0.5886, 0.2818], ["O", 0.3329, 0.8102, 0.3245], ["O", 0.7918, 0.5108, 0.6989], ["Si", 0.36, 0.5461, 0.2858], ["O", 0.8979, 0.9531, 0.6581], ["O", 0.685, 0.9019, 0.5839], ["Si", 0.2727, 0.315, 0.2732], ["O", 0.9064, 0.7635, 0.3895], ["O", 0.4495, 0.2716, 0.3908], ["Si", 0.9397, 0.2674, 0.6896], ["Si", 0.4134, 0.3566, 0.4282], ["O", 0.6055, 0.9258, 0.4809], ["O", 0.6918, 0.4941, 0.5498], ["P", 0.0396, 0.8032, 0.4193], ["P", 0.7624, 0.8822, 0.5455], ["O", 0.0341, 0.8655, 0.8993], ["Si", 0.2357, 0.4537, 0.6885], ["O", 0.2429, 0.3846, 0.7397], ["O", 0.7816, 0.3364, 0.5889], ["O", 0.7936, 0.0717, 0.4226], ["O", 0.0952, 0.9306, 0.4454], ["Si", 0.5538, 0.3474, 0.7973], ["O", 0.2526, 0.078, 0.8913], ["Si", 0.8834, 0.5272, 0.3021], ["P", 0.2655, 0.2651, 0.5197], ["O", 0.3991, 0.4568, 0.2486], ["O", 0.0081, 0.9562, 0.7454], ["O", 0.2417, 0.1517, 0.7199], ["O", 0.5514, 0.2202, 0.3124], ["O", 0.1487, 0.2167, 0.2386], ["O", 0.8468, 0.7157, 0.6428], ["O", 0.5229, 0.6926, 0.6523], ["Si", 0.4464, 0.9513, 0.6182], ["Si", 0.1877, 0.8815, 0.6479], ["O", 0.3784, 0.846, 0.5717], ["Si", 0.1671, 0.9996, 0.7439], ["Si", 0.6955, 0.2338, 0.3034], ["O", 0.1451, 0.8612, 0.2884], ["O", 0.4616, 0.2139, 0.8293], ["O", 0.2583, 0.3995, 0.5204], ["O", 0.8808, 0.8636, 0.569], ["O", 0.6972, 0.6737, 0.7235], ["Si", 0.749, 0.3595, 0.7184], ["O", 0.622, 0.4813, 0.8304], ["O", 0.4701, 0.5592, 0.5703], ["P", 0.3863, 0.8078, 0.2704], ["O", 0.5558, 0.9959, 0.3887], ["O", 0.6603, 0.7238, 0.8147], ["O", 0.6857, 0.1179, 0.2667], ["Si", 0.2379, 0.8776, 0.3366], ["Si", 0.7619, 0.3977, 0.5386], ["O", 0.8266, 0.6356, 0.2967], ["Si", 0.5233, 0.6082, 0.3789], ["O", 0.8319, 0.1861, 0.6457], ["O", 0.963, 0.1575, 0.7192], ["P", 0.0423, 0.5971, 0.4883], ["O", 0.3298, 0.2326, 0.3036], ["O", 0.4617, 0.3653, 0.7544], ["O", 0.233, 0.0001, 0.796], ["O", 0.4087, 0.303, 0.5434], ["O", 0.5973, 0.513, 0.6452], ["Si", 0.7276, 0.5982, 0.68], ["O", 0.7572, 0.2107, 0.3566], ["O", 0.1214, 0.7023, 0.5313], ["Si", 0.6576, 0.766, 0.7583], ["Si", 0.3447, 0.5531, 0.5399], ["O", 0.2306, 0.4085, 0.3081], ["O", 0.8407, 0.0023, 0.5065], ["O", 0.5393, 0.8568, 0.2743], ["P", 0.7496, 0.0558, 0.4796], ["O", 0.5865, 0.0799, 0.6031], ["O", 0.0725, 0.9083, 0.6203], ["O", 0.335, 0.997, 0.6306], ["O", 0.2898, 0.6142, 0.6944], ["O", 0.6561, 0.2551, 0.675], ["O", 0.851, 0.5163, 0.3636], ["O", 0.1612, 0.7372, 0.6262], ["O", 0.0835, 0.3803, 0.6678], ["O", 0.773, 0.6696, 0.8977], ["O", 0.7411, 0.992, 0.3361], ["O", 0.8804, 0.3418, 0.7242], ["O", 0.9889, 0.6744, 0.4549], ["Si", 0.5619, 0.7657, 0.4748], ["O", 0.1358, 0.7875, 0.3815], ["Si", 0.6927, 0.9829, 0.2772], ["O", 0.5359, 0.4464, 0.4669], ["Si", 0.4135, 0.1884, 0.3393], ["O", 0.1213, 0.5469, 0.4637], ["Si", 0.7261, 0.6395, 0.8398], ["Si", 0.227, 0.7164, 0.5752], ["O", 0.4155, 0.6658, 0.4968], ["O", 0.3963, 0.4708, 0.4001], ["O", 0.248, 0.2292, 0.8121], ["O", 0.5145, 0.7535, 0.7441], ["Si", 0.9109, 0.9998, 0.7194], ["Si", 0.8031, 0.629, 0.3571], ["H", 0.0756, 0.6853, 0.2761], ["H", 0.1414, 0.1375, 0.223], ["H", 0.7785, 0.9225, 0.2122], ["H", 0.1994, 0.8887, 0.258], ["H", 0.3762, 0.0147, 0.9058], ["H", 0.1266, 0.9507, 0.8954], ["H", 0.9208, 0.5187, 0.8864], ["H", 0.5252, 0.0811, 0.8957]]}, "definitions": "The barrier for holes is the channel's valence edge less the insulator's, and that for electrons is the insulator's conduction edge less the channel's. By our own rule, the glass's valence edge passes over one filled level for every 20 anions, which in oxides usually puts it 0.2 to 0.7 eV under the highest, and with nitrogen can put it further. Its conduction edge passes over up to as many empty levels that are spread over fewer than ten atoms.", "run_times": ["r²SCAN and HSE06 on the channel in our DFT code, 2 runs (3 to 12 atoms): 10 to 58 s each on 16 vCPUs (AMD EPYC).", "melt, quench and vibrations of the glass with PET-MAD, 6 runs (124 atoms): 1,257 to 6,115 s each on 4 vCPUs (AMD EPYC, Intel Xeon).", "r²SCAN relaxation of the glass in our DFT code, 6 runs (124 atoms): 129 to 330 s each on 16 vCPUs (AMD EPYC, Intel Xeon).", "levels of the glass in our DFT code, once with HSE06 and twice with dielectric-dependent PBE0, 6 runs (124 atoms): 301 to 378 s each on 16 vCPUs (AMD EPYC).", "melt and quench of the film with PET-MAD, 16 runs (136 atoms): 2,021 to 2,510 s each on 4 vCPUs (AMD EPYC).", "relaxation of the sheet on the film with PET-MAD and D3, 16 runs (172 atoms): 573 to 1,009 s each on 4 vCPUs (AMD EPYC).", "r²SCAN+rVV10 relaxation of the stack in our DFT code, 16 runs (172 atoms): 79 to 192 s each on 16 vCPUs (AMD EPYC, Intel Xeon)."]}